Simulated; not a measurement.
{"formula": "KMnPO3F3", "space_group": "P2_1/c", "property": "orbital make-up of the electronic states", "method": {"name": "r²SCAN+U (U = 1.7 eV on Mn), with Löwdin's projections of the states", "program": "our DFT code", "known_error": "In our tests on eleven compounds of Cr to Ni, VASP's U, which acts on other orbitals than our DFT code's, gave the d states 1 to 9 points more of the valence edge, in one made the lowest empty state another band's, and moved the d states' centre up by up to 0.4 eV and the anion's p down by up to 0.6 in the five where those were compared, while another choice of orbitals often changes a share by 10 to 60% of itself."}, "notes": ["Our DFT code projects the states on free atoms' orbitals, made orthogonal by Löwdin's method, and our own script averages over energy, so counts and shares are approximate.", "A shell's centre is the mean energy of the middle 80% of its filled states, over all its element's atoms, and its marks are the means around their 10% and 90% points. Its count includes its share of the bonds, so a formally empty shell has one too.", "What a shell has below the lowest energy that is counted, as in the 2s bands of N, O and F, is left out, so its count can be short.", "Energies are from the valence-band top, and states are counted down to −12 eV, or −17 for K 3p. A shell may have gaps between its marks, so its centre is a mean and needn't be a level. Weight in a distant band can pull a mark far out, and the centre too.", "The U lowers the filled states of the shell that it acts on and raises the empty ones, so these figures depend on its size.", "The shares of the highest filled and the lowest empty state are means over any states that are degenerate with them. Those within 0.3 eV can differ, since a flatter band nearby can outweigh that state.", "The rest of the states lies in shells that aren't named, such as most elements' outer s, or in no orbital, as between the atoms. Most metals' empty p shells aren't projected on, so their neighbours' counts and shares take in part of that weight.", "The remaining notes are on the crystal's structure and ground state.", "In our tests on oxides, the gap in r²SCAN with a U missed measured ones by 0.5 eV on average, and was about as often too wide as too narrow.", "r²SCAN+U can choose the wrong magnetic order, or give one to a crystal that really has none."], "caution": "The crystal's structure or ground state is in some doubt; see the notes after the results.", "structure": {"cell": {"a": 5.415, "b": 12.513, "c": 7.751, "beta": 114.62}, "sites": [["K", "4e", 0.1523, 0.2003, 0.69], ["Mn", "2a", 0, 0, 0], ["Mn", "2d", 0.5, 0, 0.5], ["P", "4e", 0.3712, 0.6075, 0.3141], ["O", "4e", 0.1816, 0.6052, 0.4133], ["O", "4e", 0.3013, 0.5248, 0.1568], ["O", "4e", 0.333, 0.1152, 0.0542], ["F", "4e", 0.1661, 0.5562, 0.7443], ["F", "4e", 0.2931, 0.7186, 0.2071], ["F", "4e", 0.3621, 0.1356, 0.455]], "relaxed_in": "r²SCAN+U (U = 1.7 eV on Mn)", "starting_structure": "a measured one from the Crystallography Open Database"}, "values": {"filled_shells": {"K 3p": {"electrons_per_atom": 6.0, "centre_eV": -11.45, "lower_mark_eV": -11.5, "upper_mark_eV": -11.4}, "Mn 3d": {"electrons_per_atom": 4.8, "centre_eV": -3.74, "lower_mark_eV": -6.1, "upper_mark_eV": -1.1}, "P 3p": {"electrons_per_atom": 1.0, "centre_eV": -5.92, "lower_mark_eV": -7.8, "upper_mark_eV": -2.9}, "O 2p": {"electrons_per_atom": 5.1, "centre_eV": -3.51, "lower_mark_eV": -7.0, "upper_mark_eV": -1.4}, "F 2p": {"electrons_per_atom": 5.6, "centre_eV": -4.41, "lower_mark_eV": -7.1, "upper_mark_eV": -2.4}}, "shares_within_0.3_eV_of_the_valence_band_top_percent": {"O 2p": 45, "Mn 3d": 40, "F 2p": 10, "P 3p": 1, "the rest": 4}, "shares_within_0.3_eV_of_the_conduction_band_bottom_percent": {"Mn 3d": 61, "F 2p": 18, "O 2p": 14, "P 3p": 1, "the rest": 6}, "shares_of_the_highest_filled_state_percent": {"O 2p": 45, "Mn 3d": 40, "F 2p": 11, "the rest": 4}, "shares_of_the_lowest_empty_state_percent": {"Mn 3d": 62, "F 2p": 17, "O 2p": 13, "P 3p": 1, "the rest": 7}, "other_spins_edge_below_the_valence_band_top_eV": 1.13, "other_spins_edge_above_the_conduction_band_bottom_eV": 2.02, "top_and_bottom_have_opposite_spins": false}, "ground_state": {"method": "r²SCAN+U", "program": "our DFT code", "energy_above_hull_meV_per_atom": 0, "magnetic_order": "ferromagnetic", "kind_of_order_is_decided_in_this_method": false}, "notes_on_the_results": {"notes": ["The highest energy at which K 3p holds most of the states is −11.35 eV, and the next band begins 1.70 eV above that.", "The remaining notes are on the crystal's structure and ground state.", "The magnetic order is undecided, since the lowest states are too close to rank with confidence.", "The electrons with a U may settle in several states, and this is the lowest that a search found in this cell."]}, "run_times": {"this_property": ["Our DFT code, r²SCAN+U single point with density of states (36 atoms, 60 k-points, 440-point k-mesh for the density of states, spin-polarised): 5.2 min on 16 vCPUs (AMD EPYC)."]}}